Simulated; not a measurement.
{"formula": "KCo(SO4)2", "space_group": "C2/m", "property": "refractive index and optical absorption", "method": {"name": "r²SCAN+U by independent particles, moved to HSE06's gap, without excitons, local fields, phonons or spin–orbit coupling", "program": "dft", "known_error": "We have no test on magnets, and in our tests on 54 other crystals with direct gaps over 1.2 eV, it missed the refractive index measured below the gap by 3% on average."}, "notes": ["The onsets share the error of HSE06's gap. In our tests on 44 magnetic insulators of 3d metals, HSE06 missed the measured gap, mostly an edge of absorption, by 0.7 eV on average, and was usually too wide.", "The remaining notes are on the crystal's structure and ground state.", "In our tests on oxides, the gap in r²SCAN with a U missed measured ones by 0.5 eV on average, and was about as often too wide as too narrow.", "r²SCAN+U can choose the wrong magnetic order, or give one to a crystal that really has none."], "caution": "Some of these results are doubtful; see the notes after them.", "structure": {"cell": {"a": 8.068, "b": 5.18, "c": 7.793, "beta": 95.68}, "sites": [["K", "2a", 0, 0, 0], ["Co", "2c", 0, 0, 0.5], ["S", "4i", 0.3739, 0, 0.6974], ["O", "4i", 0.2437, 0, 0.5501], ["O", "4i", 0.3119, 0, 0.8654], ["O", "8j", 0.0187, 0.2672, 0.3186]], "relaxed_in": "r²SCAN+U (U = 2.3 eV on Co)", "starting_structure": "a calculated one, made by putting other elements into a structure from the Materials Project or the Crystallography Open Database and relaxing it with the learned potential PET-OMat"}, "values": {"refractive_index_at_long_wavelengths": 1.8, "electronic_permittivity": 3.26, "refractive_index_at_589_nm": 1.97, "refractive_index_at_589_nm_by_polarisation": {"at 23° from c": 1.89, "at 19° from a": 1.99, "at 12° from b": 2.04}, "birefringence_at_long_wavelengths": 0.084, "birefringence_at_589_nm": 0.149, "abbe_number": null, "onset_of_direct_absorption_at_1_per_μm_eV": 2.56, "onset_above_band_gap_eV": 0.1, "onset_of_direct_absorption_at_10_per_μm_eV": 2.71, "direct_absorption_at_589_nm_per_μm": 0, "efficiency_of_an_ideal_solar_cell_0.5_μm_thick_by_direct_absorption_percent": 11.1}, "ground_state": {"method": "r²SCAN+U", "program": "dft", "energy_above_hull_meV_per_atom": 0, "magnetic_order": "antiferromagnetic", "kind_of_order_is_decided_in_this_method": false}, "notes_on_the_results": {"notes": ["Every transition is moved up by 1.25 eV, which makes the least direct gap 2.49 eV, as in HSE06. The band gap in HSE06 is 2.46 eV, and without phonons nothing is absorbed between the two.", "The transition across r²SCAN+U's least direct gap is forbidden or nearly so: its Kane energy 2|p|²/m is under 0.01 eV. No transition at that point up to 3.0 eV higher has a mean Kane energy of 1 eV.", "Some polarisation reaches 1 per μm at 2.53 eV, and at 2.66 eV all of them do, a spread of 0.14 eV. The first polarisation lies at 18° from b and the last nearly perpendicular to the ab plane, 84° apart.", "Up to 9 eV, the mean ε₂, smoothed by 0.1 eV, has 5 peaks, of which the lowest in energy and the most prominent are 5.1 at 3.2 eV, 1.6 at 5.0 eV, 0.76 at 6.4 eV and 0.47 at 7.7 eV.", "The mean index rises by 0.3743 from 656 to 486 nm, for an Abbe number of 2.6, which doesn't count, since the crystal absorbs at or near those wavelengths.", "Sunlight (AM1.5G) offers 6.7 mA/cm² above the band gap of 2.46 eV, of which a film 500 nm thick on a mirror, with no reflection at its front, absorbs 5.6. With only the radiative loss of a perfect absorber with that gap, a film's efficiency would be 11.1%. That is as uncertain as the absorption near the edge.", "The shift exceeds the gap that it corrects, so the strength of the absorption near the edge is uncertain. Where that absorption is strong, the index is uncertain too, even at long wavelengths. In a magnet one shift for all transitions is crude, and those within an ion's own shell, which colour many such crystals, are missing. Its magnetic order, with its orbitals, has less symmetry than the given structure, and so adds to any difference between polarisations. Domains, or warmth, would average that part out.", "The remaining notes are on the crystal's structure and ground state.", "In its magnetic order, a distortion shifts atoms by up to 0.01 Å, which is averaged out in the structure that is given."]}, "run_times": {"this_property": ["HSE06 single point with band energies (24 atoms, 32 k-points, bands at 1 k-point, spin-polarised): 1.8 min on 16 vCPUs (Intel Xeon).", "r²SCAN+U single point with independent-particle optics (24 atoms, 128 k-points, 167 bands, k·p interpolation between the k-points, spin-polarised): 2.5 min on 16 vCPUs (Intel Xeon).", "r²SCAN+U single point with independent-particle optics (24 atoms, 128 k-points, 1 k-point for the optics, 41 empty bands, spin-polarised): 88 s on 16 vCPUs (Intel Xeon).", "Together these used 92 vCPU-minutes."]}}